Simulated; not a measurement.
{"formula": "CaIr2Ga3", "space_group": "Cmcm", "property": "optical response and colour of a metal", "method": {"name": "r²SCAN", "program": "dft", "known_error": "In our tests on 21 metals, its reflectance near 633 nm missed the measured one by 4 percentage points in the median, but by 19 to 28 in copper, TiN and AuAl₂, and in an earlier test by 38 in VN."}, "notes": ["The spectrum is that of independent particles, without local fields or spin–orbit coupling. The free electrons' damping isn't calculated, but taken as 0.1 eV. The transitions between bands are smeared by 0.1 eV, and their lifetimes, which would smooth peaks and dips, are left out.", "A reflectance is a flat surface's at normal incidence, and the colour is that of its mirror reflection in daylight. They and ε are means over polarisations. The film is free-standing and has that mean ε, and the sunlight is AM1.5G. The sphere is far smaller than the wavelength, and a value for a range is a mean over photon energy.", "The lowest plasmon is taken as the first energy at which ε₁ rises through zero with an ε₂ under 2, or under 5 if that zero is sharp. The strongest peak of energy loss can lie far higher. Over 8 eV ε₁ often grazes zero, so the plasmon can be many eV wide, and another zero could have counted. Its energy hasn't been tested against measurement."], "values": {"unscreened_plasma_energy_of_free_electrons_eV": 3.76, "least_unscreened_plasma_energy_over_polarisations_eV": 3.53, "polarisation_of_plasmon_and_onset": "along b", "lowest_plasmon_eV": 14.39, "interband_onset_eV": null, "reflectance_percent": {"450 nm": 40, "550 nm": 52, "633 nm": 58, "650 nm": 59}, "permittivity_at_633_nm": {"ε1": -6.2, "ε2": 12}, "interband_ε2": {"0.5 eV": 71, "0.75 eV": 63, "1 eV": 39, "1.25 eV": 25, "1.5 eV": 18, "2 eV": 12, "3 eV": 6.8, "5 eV": 9.2}, "plasmonic_quality_−ε1/ε2_at_633_nm": 0.49, "colour_CIELAB": {"L*": 78, "a*": 0, "b*": 12, "C*": 12}, "sunlight_absorbed_by_an_opaque_piece_percent": 41, "daylight_through_a_10_nm_film_percent": 37, "width_of_hyperbolic_range_eV": 0.0, "absorption_of_a_small_sphere_in_water_um2_per_um3": {"400 to 700 nm": 24, "700 to 1350 nm": 6.2}, "mean_interband_ε2_from_800_to_2500_nm": 41}, "structure": {"cell": {"a": 9.643, "b": 7.88, "c": 5.645}, "sites": [["Ca", "4c", 0, 0.1493, 0.25], ["Ir", "8e", 0.2866, 0, 0], ["Ga", "4c", 0, 0.5371, 0.25], ["Ga", "8g", 0.1787, 0.7784, 0.25]], "relaxed_in": "r²SCAN", "starting_structure": "a calculated one from the Open Quantum Materials Database"}, "ground_state": {"method": "r²SCAN", "program": "dft", "energy_above_hull_meV_per_atom": 11, "magnetic_order": "none"}, "notes_on_the_results": {"notes": ["The free electrons' plasma energy is 3.76 eV (3.5 along a, 4.1 along b and 3.6 along c). The plasmon is given for light polarised along b, where the crystal conducts best. That polarisation's ε₁ first rises through zero at 3.82 eV, but with an ε₂ of 5.8 that is too damped to count as a plasmon. The lowest zero that is sharp, or has little loss, is the plasmon at 14.39 eV.", "Up to 8 eV, the mean ε₂ of the transitions between bands has a local peak of 9.4 at 5.1 eV. For light polarised along b, the ε₂ of the transitions between bands is already over 1 at 0.3 eV, the lowest energy that is looked at, so no onset is given. A clear window, in which it stays under 1 just above the plasmon, is looked for only where the plasmon lies under 5 eV.", "At 633 nm, by axis, ε is −1.2 + 16i along a, −15 + 12i along b and −2.7 + 9.6i along c. Depending on the polarisation, it reflects 52% along a, 75% along b and 48% along c, a contrast of 26 points by the unrounded values.", "The absorption of a small sphere of it in water has no strong, clear peak between 0.5 and 5 eV. The sphere's plasmon needs ε₁ near −3.5 and a small ε₂.", "From 5.73 eV to 7.33 eV, ε₁ is negative for one polarisation and positive for another, and that is the widest of several such stretches. But to count as hyperbolic it has to be larger in size than ε₂ in both, and no such range is 0.05 eV wide. Within that stretch it comes nearest at 6.75 eV, where ε is 1.7 + 6.4i along a, −0.15 + 5.8i along b and −2.5 + 9.6i along c."]}, "run_times": {"this_property": ["r²SCAN single point with independent-particle optics (12 atoms, 288 k-points, 144-point k-mesh for the optics, 179 bands, k·p interpolation between the k-points): 2.8 min on 4 vCPUs (AMD EPYC)."]}}